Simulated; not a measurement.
{"defect": "interstitial H", "place": "5.3 Å into the Ge from interface 2, the lower (001) face of Ge under HfO₂", "stack": "HfO₂ on Ge(001)", "series": ["interstitial H in a stack of HfO₂ on Ge(001), by its depth at interface 1, the upper (001) face of Ge under HfO₂"], "model": "The clean cell has 215 atoms and is 11.4 × 11.4 Å in the plane. It repeats 15 Å of Ge and 13 Å of amorphous HfO₂, with no vacuum. The cell is a periodic stack of 15 Å of Ge(001), at its own r²SCAN lattice in the plane, and 13 Å of amorphous HfO₂, of about 10.0 g/cm³. The channel's two faces have 24 Ge–O and 4 Ge–H bonds, and 2 Ge–Ge between their own atoms. The film has just enough oxygen to close every shell. The learned potentials NEP89 and PET-MAD melted the film and cooled it over about 160 ps, with restraints that kept the faces' chosen bonds, the layers and a small dipole, and kept it from crystallising. It was chosen from several such quenches for a clean gap and a weak field in the channel, in r²SCAN. r²SCAN made and undid 12 defects in it, to let it settle, and relaxed its atoms and its period. A real interface has many local structures, and this is only one model.", "method": "Plane-wave PAW DFT in our DFT code, with waves that fade out about a cutoff of 510 eV and end at 561, the one k-point (¼, ¼, ¼) and 0.01 eV of Gaussian smearing. The meta-GGA r²SCAN and the screened hybrid HSE06 each relaxed all the atoms, at a fixed lattice. The learned potential PET-MAD, which knows no charge, relaxed 64 starts near this site and proposed 32 forms. Rough neutral single points, and then the relaxed states' orbitals, suggested which charges could be stable with the Fermi level between about -0.2 and 1.2 eV on HSE06's scale below. No charge past ±4 was tried, nor past ±2 in a cell that differs from the clean one only by an O atom or an added H. r²SCAN relaxed the likeliest forms, and some that were built by rule, with the charge +1, 0 or −1. In each charge that it held, it also relaxed any new form among the lowest two that another learned potential found from those forms and 32 or more distortions. That search had two rounds, whose starts and forms are counted together, repeats included. The second had more and other distortions, and handed up to twice as many forms to r²SCAN. HSE06 relaxed the lowest of them and further starts, with the charge +1, 0 or −1. Each charge's lowest state was then solved again, in every functional, with a free spin and a search for lower electronic states. A charge counts only if it stays at the defect. Its periodic images are removed by this study's own solution of Komsa and Pasquarello's model, with a Gaussian charge and a fitted dipole between layers of calculated permittivity, lined up at the far atoms. As a check, HSE06 relaxed each state again in a cell of twice the area, without that search. A layer's band edges are calculated apart, in the same functional on a k-mesh, and lined up by the potential at its inner atoms. They are the bulk material's, and lack a thin layer's confinement, though a monolayer's are those of the lone sheet. A crystal's have r²SCAN's shift from spin–orbit coupling, which nothing else has, and a glass's lie in the tails of its bands. No energy has vibrations or temperature.", "known_errors": "Against 10 measured levels of dangling bonds at Si and SiC under SiO₂, HSE06 was 0.58 eV off on average (28% of the gap). That failed our check, as it did no better between like cases than predicting no change. On Si its +1/0 levels were on average 0.31 eV too low (28%), and its 0/−1 levels 0.13 eV too high (12%). On SiC those of a C adatom over a second-layer C, which may not be the measured centre, were 2.01 eV too high (62%). Against 46 measured levels of main-group defects in bulk crystals, placed in the middle of such stacks' channels, HSE06 gave a value for 43, and was 0.13 eV off on average (7% of the gap). That missed our marks, but beat predicting no change between like cases. Against 24 measured levels of transition metals placed likewise, HSE06 was 0.18 eV off on average (13% of the gap). That passed our check. Against 9 measured levels in insulators, which are less surely assigned, HSE06 gave a value for 7, and was 0.54 eV off on average (8% of the insulator's calculated gap), mostly too low. That missed our marks, but beat predicting no change between like cases. Against 36 measured valence offsets at insulators, HSE06 was 0.73 eV off on average (36% of their size), mostly too low. That missed our marks, but beat predicting no change between like cases. HSE06's isotropic hyperfine couplings were a median of 22% from 9 measured ones. That missed our marks, but beat predicting no change between like cases. This stack's HSE06 barrier for holes from Ge into amorphous HfO₂, as a mean over its interfaces, is 0.86 eV (32%) under the median of 6 laboratories' measurements, which span 0.6 eV. This stack's HSE06 barrier for electrons from Ge into amorphous HfO₂, as a mean over its interfaces, is 1.05 eV (53%) over the median of 3 laboratories' measurements. A 4×4 k-mesh moved r²SCAN's formation energies of seven defects by up to 0.03 eV (about 1%) in a stack on Si that is 12 Å wide, and a Si vacancy's by 0.18 eV (about 5%) in one of 11 Å. The search for forms had one round unless the method says two, and it can miss a lower one, above all in a glass. After one round, a harder search put some charge over 0.1 eV lower in r²SCAN in 18 of 70 random defects, by 0.55 eV on average (19% of those formation energies) and up to 1.3. After two, a third round did so in 8 of 50 others, by 0.47 eV on average (23% of those formation energies) and up to 1.0. A state with fewer than two unpaired electrons had our DFT code's light search for lower electronic states, and its standard one lowered none of 180 such states. In 139 defects, VASP's r²SCAN levels on the same structures differed by 0.02 eV on average (0.8% of the first layer's HSE06 gap).", "notes": ["In charge +1 the atoms ended in different forms in HSE06 and r²SCAN, so part of their difference is one of structure.", "In charge +1 it lies 6.7 Å into the Ge from interface 1, the upper (001) face of Ge under HfO₂.", "In the cell of twice the area, the stack rearranged far from the defect in charge +1, so that gives no check."], "conventions": "Edges, levels and orbitals count from each functional's own valence edge of Ge, where that layer comes nearest to the defect. A formation energy has the Fermi level there, and exchanges atoms with H₂ molecules. Atoms keep their numbers in the clean stack. The near atoms' places count from the defect's centre, with z across the layers. Each is at its periodic image nearest that, so a bond may cross the cell's edge. An IAO charge is an atom's charge in our DFT code's intrinsic atomic orbitals. A distortion includes any shift of whole layers against each other, which so small a cell can exaggerate.", "band_edges_eV": {"HSE06": {"Ge": {"valence": 0.0, "conduction": 0.67}, "amorphous HfO₂": {"valence": -1.85, "conduction": 3.7}}, "HISS": {"Ge": {"valence": 0.0, "conduction": 0.93}, "amorphous HfO₂": {"valence": -2.16, "conduction": 4.19}}, "TASK": {"Ge": {"valence": 0.0, "conduction": 0.73}, "amorphous HfO₂": {"valence": -1.43, "conduction": 3.89}}, "r²SCAN": {"Ge": {"valence": 0.0, "conduction": 0.26}, "amorphous HfO₂": {"valence": -1.32, "conduction": 3.13}}, "G₀W₀ from HSE06, in the bulk crystal, on HSE06's scale, with no like correction to the defect's levels": {"known_error": "G₀W₀'s edges aren't shown to be better than the hybrids'.", "Ge": {"valence": -0.51, "conduction": 0.27}}}, "lowest held charges as the Fermi level rises through the gap of Ge": {"HSE06": ["+1", "−1"], "HISS": ["+1", "−1"], "TASK": ["+1", "−1"], "r²SCAN": ["+1", "−1"]}, "charge_transition_levels": [{"charges": "+1/0", "eV": {"HSE06": 0.64, "HISS": 0.85, "TASK": 0.79, "r²SCAN": 0.26}, "against Ge": {"in the gap": ["HSE06", "HISS", "r²SCAN"], "over the conduction edge": ["TASK"]}, "in_HSE06": {"both_charges_can_be_the_lowest": false, "note": "The two charges differ in their bonds, so the distortion and any relaxation energy include that rebonding, which may have a barrier.", "from the edges of Ge, eV": {"over_valence": 0.64, "under_conduction": 0.03}, "from the edges of amorphous HfO₂, eV": {"over_valence": 2.49, "under_conduction": 3.06}, "at the fixed atoms of charge +1": {"vertical_level_eV": 0.76, "relaxation_energy_eV": 0.12}, "at the fixed atoms of charge 0": {"vertical_level_eV": 0.38, "relaxation_energy_eV": 0.26}}}, {"charges": "+1/−1", "eV": {"HSE06": 0.43, "HISS": 0.68, "TASK": 0.56, "r²SCAN": 0.19}, "against Ge": {"in the gap": ["HSE06", "HISS", "TASK", "r²SCAN"]}, "in_HSE06": {"both_charges_can_be_the_lowest": true, "note": "The two charges differ in their bonds, so the distortion and any relaxation energy include that rebonding, which may have a barrier.", "from the edges of Ge, eV": {"over_valence": 0.43, "under_conduction": 0.24}, "from the edges of amorphous HfO₂, eV": {"over_valence": 2.28, "under_conduction": 3.27}}}, {"charges": "0/−1", "eV": {"HSE06": 0.22, "HISS": 0.51, "TASK": 0.33, "r²SCAN": 0.11}, "against Ge": {"in the gap": ["HSE06", "HISS", "TASK", "r²SCAN"]}, "in_HSE06": {"both_charges_can_be_the_lowest": false, "mass_weighted_distortion_angstrom_root_u": 10.1, "note": "The two charges differ in their bonds, so the distortion and any relaxation energy include that rebonding, which may have a barrier.", "from the edges of Ge, eV": {"over_valence": 0.22, "under_conduction": 0.44}, "from the edges of amorphous HfO₂, eV": {"over_valence": 2.08, "under_conduction": 3.48}, "eV in a cell of twice the area": 0.14}}], "U = E(q+1) + E(q−1) − 2E(q), in eV, by q": {"0": {"HSE06": -0.41, "HISS": -0.34, "TASK": -0.46, "r²SCAN": -0.15}}, "charge_states": [{"charge": "+1", "formation_energy_eV": {"HSE06": 1.05, "HISS": 0.86, "r²SCAN": 1.31}, "in_HSE06": {"net_spin_moment_mu_B": 0, "atoms": [{"atom": "H216", "bonds_angstrom": {"Ge53": 1.658, "Ge42": 1.659}, "bond_angles_degrees": [161.5], "iao_charge": -0.1}, {"atom": "Ge42", "bonds_angstrom": {"H216": 1.659, "Ge37": 2.435, "Ge34": 2.442, "Ge50": 2.446}, "bond_angles_degrees": [96.9, 98.1, 109.4, 115.6, 116.1, 116.6], "iao_charge": 0.17, "iao_charge_in_the_clean_stack": 0.0}, {"atom": "Ge53", "bonds_angstrom": {"H216": 1.658, "Ge47": 2.425, "Ge60": 2.436, "Ge61": 2.458}, "bond_angles_degrees": [92.1, 103.6, 103.7, 114.2, 116.3, 121.1], "iao_charge": 0.17, "iao_charge_in_the_clean_stack": 0.0}, {"atom": "O93", "bonds_angstrom": {"Ge82": 1.708, "Hf214": 2.073}, "bond_angles_degrees": [139.3], "iao_charge": -0.8, "iao_charge_in_the_clean_stack": -0.8}, {"atom": "Hf137", "bonds_angstrom": {"O172": 2.002, "O167": 2.013, "O186": 2.031, "O211": 2.039, "O115": 2.123, "O89": 2.524}, "iao_charge": 1.53, "iao_charge_in_the_clean_stack": 1.56}, {"atom": "Hf119", "bonds_angstrom": {"O159": 1.993, "O192": 2.005, "O195": 2.007, "O151": 2.032, "O204": 2.074}, "iao_charge": 1.54, "iao_charge_in_the_clean_stack": 1.56}, {"atom": "O125", "bonds_angstrom": {"Hf153": 2.089, "Hf122": 2.149, "Hf202": 2.323, "Hf166": 2.45}, "bond_angles_degrees": [87.5, 91.2, 92.5, 103.2, 137.1, 158.6], "iao_charge": -0.78, "iao_charge_in_the_clean_stack": -0.79}, {"atom": "O190", "bonds_angstrom": {"Hf177": 2.086, "Hf166": 2.094, "Hf134": 2.098}, "bond_angles_degrees": [109.0, 110.7, 133.9], "iao_charge": -0.78, "iao_charge_in_the_clean_stack": -0.81}], "new_bonds_angstrom": {"Ge42–H216": 1.66, "Ge53–H216": 1.66, "O125–Hf202": 2.32, "Hf131–O198": 2.23}, "broken_bonds_angstrom": {"Ge42–Ge53": 3.27, "O93–Hf137": 3.31, "Hf119–O125": 3.01, "Hf119–O190": 3.42, "Hf128–O196": 3.02, "O150–Hf202": 3.0, "O151–Hf177": 3.03, "Hf153–O198": 3.03}, "largest_move_of_a_host_atom_angstrom": {"within 5 Å": 0.42, "beyond": 0.69}, "localised_orbitals": [{"eV": 0.72, "spin": "both", "filling": 0.0, "share_on_the_near_atoms": 0.54, "largest_shares": {"Ge53": 0.15, "Ge42": 0.14, "H216": 0.1, "Ge41": 0.03}}], "included_correction_for_periodic_images_eV": 0.02, "near_atoms_angstrom": {"Ge37": [-0.63, 0.75, 0.73], "Ge29": [0.73, -0.77, -0.65], "Ge22": [2.14, 0.73, -1.98], "Ge26": [-2.15, 2.15, -0.57], "Ge42": [-2.29, -0.47, 2.04], "Ge21": [-0.68, -2.14, -2.15], "Ge38": [2.13, -2.12, 0.82], "Ge45": [0.74, 2.15, 2.22], "H216": [-1.25, -1.19, 3.12], "Ge13": [0.57, 2.07, -3.28], "Ge10": [-2.15, -0.64, -3.4], "Ge18": [-3.57, 0.66, -1.9], "Ge23": [-0.72, 3.61, -1.89], "Ge28": [-2.1, -3.54, -0.67], "Ge34": [-3.52, -2.2, 0.83], "Ge46": [3.55, -0.68, 2.23], "Ge47": [0.78, -3.56, 2.24], "Ge53": [-0.41, -2.34, 3.96], "Ge50": [-3.57, 0.82, 3.68], "Ge61": [0.88, -0.64, 5.18], "Ge60": [-2.15, -3.63, 5.08], "Ge82": [-3.64, 0.56, 9.27], "O93": [-2.42, 1.12, 10.33], "Hf153": [3.29, 0.28, -10.3], "O192": [1.95, -1.33, -10.66], "O89": [-4.71, -0.6, 10.22], "O204": [4.56, -1.75, -10.94], "O186": [-1.96, -1.32, 12.09], "O159": [3.12, -4.41, -11.14], "Hf214": [-2.21, 2.37, 11.97], "Hf119": [2.92, -2.57, -11.89], "O125": [3.75, 0.29, -12.34], "O172": [-4.09, -2.74, 12.07], "O211": [-3.95, 1.22, 12.5], "Hf202": [2.89, 2.42, -12.63], "Hf137": [-3.87, -0.82, 12.59], "O195": [1.31, -2.8, -13.07], "Hf166": [-5.39, -0.78, -12.4], "Hf134": [-3.8, -3.84, -12.45], "O167": [-3.38, -0.51, -13.23], "Hf122": [3.4, -0.45, 13.34], "Hf177": [5.55, -3.81, 12.56], "O151": [3.5, -1.87, -13.71], "O115": [5.49, -0.74, 13.31], "O190": [-5.32, -2.67, -13.31]}}, "higher_forms_without_the_electronic_search": {"HSE06": [{"eV_higher": 0.15, "net_spin_moment_mu_B": 0, "new_bonds_angstrom": {"Ge29–H216": 1.66, "Ge37–H216": 1.69}, "broken_bonds_angstrom": {"Ge29–Ge37": 3.32}}], "r²SCAN": [{"eV_higher": 0.04, "net_spin_moment_mu_B": 0, "new_bonds_angstrom": {"Ge28–H216": 1.65, "Ge39–H216": 1.68}, "broken_bonds_angstrom": {"Ge28–Ge39": 3.32}}, {"eV_higher": 0.11, "net_spin_moment_mu_B": 0, "new_bonds_angstrom": {"Ge39–H216": 1.66, "Ge47–H216": 1.67}, "broken_bonds_angstrom": {"Ge39–Ge47": 3.31}}]}}, {"charge": "0", "formation_energy_eV": {"HSE06": 1.69, "HISS": 1.72, "r²SCAN": 1.57}, "in_HSE06": {"net_spin_moment_mu_B": 1, "atoms": [{"atom": "H216", "bonds_angstrom": {"Ge37": 1.677, "Ge29": 1.711}, "bond_angles_degrees": [172.2], "iao_charge": -0.07}, {"atom": "Ge29", "bonds_angstrom": {"H216": 1.711, "Ge38": 2.401, "Ge22": 2.425, "Ge21": 2.433}, "bond_angles_degrees": [97.7, 99.6, 100.9, 116.0, 117.3, 118.9], "iao_charge": 0.01, "iao_charge_in_the_clean_stack": 0.0}, {"atom": "Ge37", "bonds_angstrom": {"H216": 1.677, "Ge26": 2.395, "Ge42": 2.42, "Ge45": 2.42}, "bond_angles_degrees": [99.2, 103.2, 106.2, 114.4, 115.2, 115.8], "iao_charge": 0.03, "iao_charge_in_the_clean_stack": 0.0}], "new_bonds_angstrom": {"Ge29–H216": 1.71, "Ge37–H216": 1.68}, "broken_bonds_angstrom": {"Ge29–Ge37": 3.38}, "largest_move_of_a_host_atom_angstrom": {"within 5 Å": 0.47, "beyond": 0.09}, "hirshfeld_spins": {"Ge29": 0.25, "Ge37": 0.22}, "hyperfine_couplings_MHz": [{"atom": "Ge37", "isotope": "Ge-73", "isotropic": -100.9, "principal_values": [-128.5, -87.2, -87.0]}, {"atom": "Ge29", "isotope": "Ge-73", "isotropic": -93.6, "principal_values": [-124.7, -78.1, -77.9]}, {"atom": "H216", "isotope": "H-1", "isotropic": -67.3, "principal_values": [-85.7, -85.6, -30.8]}, {"atom": "Ge36", "isotope": "Ge-73", "isotropic": -25.4, "principal_values": [-26.7, -25.1, -24.4]}], "localised_orbitals": [{"eV": 0.43, "spin": "up", "filling": 1.0, "share_on_the_near_atoms": 0.62, "largest_shares": {"Ge29": 0.19, "Ge37": 0.16, "H216": 0.12}}], "included_correction_for_periodic_images_eV": 0.0, "near_atoms_angstrom": {"H216": [0.0, 0.0, 0.0], "Ge37": [-0.87, 0.95, 1.07], "Ge29": [1.03, -1.01, -0.92], "Ge26": [-2.16, 2.22, -0.49], "Ge22": [2.27, 0.74, -2.05], "Ge21": [-0.63, -2.22, -2.21], "Ge38": [2.21, -2.16, 0.83], "Ge42": [-2.12, -0.68, 2.36], "Ge45": [0.76, 2.25, 2.31], "Ge13": [0.64, 2.1, -3.28], "Ge10": [-2.08, -0.63, -3.38], "Ge18": [-3.5, 0.67, -1.85], "Ge23": [-0.66, 3.59, -1.84], "Ge28": [-2.08, -3.51, -0.65], "Ge34": [-3.45, -2.12, 0.88], "Ge47": [0.73, -3.49, 2.26], "Ge46": [3.55, -0.65, 2.24]}}, "change of HSE06's formation energy in a cell of twice the area, eV": 0.1, "higher_forms_without_the_electronic_search": {"HSE06": [{"eV_higher": 0.32, "net_spin_moment_mu_B": 1, "new_bonds_angstrom": {"Ge29–H216": 1.67}}], "r²SCAN": [{"eV_higher": 0.24, "net_spin_moment_mu_B": 1, "new_bonds_angstrom": {"Ge34–H216": 1.62}}, {"eV_higher": 0.3, "net_spin_moment_mu_B": 1, "new_bonds_angstrom": {"Ge34–H216": 1.61, "Ge42–H216": 1.83}, "broken_bonds_angstrom": {"Ge34–Ge42": 3.43}}, {"eV_higher": 0.33, "net_spin_moment_mu_B": 1, "new_bonds_angstrom": {"Ge29–H216": 1.65}}]}}, {"charge": "−1", "formation_energy_eV": {"HSE06": 1.91, "HISS": 2.23, "r²SCAN": 1.69}, "in_HSE06": {"net_spin_moment_mu_B": 0, "atoms": [{"atom": "H216", "bonds_angstrom": {"Ge29": 1.649}, "iao_charge": -0.17}], "new_bonds_angstrom": {"Ge29–H216": 1.65}, "largest_move_of_a_host_atom_angstrom": {"within 5 Å": 0.59, "beyond": 0.14}, "included_correction_for_periodic_images_eV": 0.06, "near_atoms_angstrom": {"Ge29": [0.41, -1.07, -0.31], "Ge37": [-0.68, 0.79, 0.85], "H216": [-0.57, -1.98, 0.65], "Ge22": [2.03, 0.57, -1.84], "Ge26": [-2.11, 2.18, -0.54], "Ge42": [-2.05, -0.66, 2.28], "Ge21": [-0.69, -2.18, -2.2], "Ge38": [2.23, -2.15, 0.87], "Ge45": [0.77, 2.2, 2.23], "Ge13": [0.65, 2.07, -3.25], "Ge18": [-3.52, 0.67, -1.87], "Ge10": [-2.11, -0.61, -3.42], "Ge23": [-0.66, 3.61, -1.89], "Ge34": [-3.45, -2.12, 0.87], "Ge28": [-2.11, -3.53, -0.68], "Ge47": [0.77, -3.51, 2.27], "Ge46": [3.59, -0.65, 2.25]}}, "change of HSE06's formation energy in a cell of twice the area, eV": 0.02, "higher_forms_without_the_electronic_search": {"HSE06": [{"eV_higher": 0.04, "net_spin_moment_mu_B": 0, "new_bonds_angstrom": {"Ge28–H216": 1.65}, "broken_bonds_angstrom": {"Ge20–Ge28": 2.84}}], "r²SCAN": [{"eV_higher": 0.03, "net_spin_moment_mu_B": 0, "new_bonds_angstrom": {"Ge28–H216": 1.64}, "broken_bonds_angstrom": {"Ge20–Ge28": 2.83}}, {"eV_higher": 0.08, "net_spin_moment_mu_B": 0, "new_bonds_angstrom": {"Ge34–H216": 1.68}}, {"eV_higher": 0.11, "net_spin_moment_mu_B": 0, "new_bonds_angstrom": {"Ge42–H216": 1.66}}, {"eV_higher": 0.16, "net_spin_moment_mu_B": 0, "new_bonds_angstrom": {"Ge37–H216": 1.68}}, {"eV_higher": 0.86, "net_spin_moment_mu_B": 0, "new_bonds_angstrom": {"Ge42–H216": 1.54}, "broken_bonds_angstrom": {"Ge34–Ge42": 3.88}}]}}], "agreement_of_the_functionals": {"formation_energies_of_one_sign": "3 of 3"}, "run_times": ["r²SCAN relaxation in our DFT code, 28 runs (215 to 216 atoms): 165 to 2,362 s each on 16 vCPUs (AMD EPYC, AMD EPYC 9755, Intel Xeon, Intel Xeon 6975P-C).", "search of the defect's forms with the learned potential PET-MAD, 2 runs (216 atoms): 217 to 267 s each on 16 vCPUs (AMD EPYC).", "r²SCAN single point with a search for lower states in our DFT code, 5 runs (215 to 216 atoms): 225 to 691 s each on 32 vCPUs (AMD EPYC, AMD EPYC 9755, Intel Xeon).", "r²SCAN rough single points on the proposed forms in our DFT code, 5 runs (216 atoms): 158 to 474 s each on 16 vCPUs (AMD EPYC, Intel Xeon 6975P-C, Intel Xeon Platinum 8375C).", "relaxations with a learned potential, and not DFT, 6 runs (216 atoms): 5 to 12 s each on one shared H100.", "HSE06 relaxation in our DFT code (215 atoms): 27 s on one H200.", "HSE06 single point with a search for lower states in our DFT code (215 atoms): 64 s on one H200.", "HSE06 relaxation in our DFT code, 8 runs (216 atoms): 488 to 5,145 s each on 32 vCPUs (AMD EPYC, AMD EPYC 9755, Intel Xeon).", "HSE06 single point with a search for lower states in our DFT code, 5 runs (216 atoms): 62 to 81 s each on one H100.", "HISS single point with a search for lower states in our DFT code, 3 runs (216 atoms): 75 to 84 s each on one H100.", "HISS single point with a search for lower states in our DFT code (215 atoms): 97 s on one H200.", "TASK single point with a search for lower states in our DFT code, 3 runs (216 atoms): 19 s each on one H100.", "TASK single point with a search for lower states in our DFT code (215 atoms): 187 s on 32 vCPUs (AMD EPYC).", "HSE06 relaxation in our DFT code, 4 runs (430 to 431 atoms): 59 to 127 s each on one H100."]}